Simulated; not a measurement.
{"subject": "A step of wet etching: the Si–O bond of Si(CH₂OH)(OH)₂–OSiH₃, attacked in water by HF with H₃O⁺, with 3 further water molecules", "context": "The cluster is a free molecule that stands for one site of a low-k film or a silane's monolayer, with no lattice to hold it. The etchant is met in acidified HF. Clusters and etchants are crossed systematically, so this needn't be a workable etch, and one step's rate isn't a film's etch rate.", "cluster_smiles": "OC[Si:1](O)(O)[O:2][SiH3]", "etchant_smiles": "[FH:3].[OH3+]", "numbered_atoms": "1 is the centre, 2 leaves it, and 3 or an atom like it attacks. Protons on N, O, S and halogens are free to move, so the names are of the starting forms.", "total_charge": 1, "method": {"search": "A learned potential (OrbMol-v2), with a correction for the solvent that we fitted to DFT, searched at random for the complexes, intermediates and saddles, with protons passing directly or by way of the other molecules. It kept only paths on which the named etchant breaks the named bond, though a water may bind the centre too, and which leave the cluster's other bonds whole. So an attack by another of the molecules, on another bond or on a capping group may be faster. Most of that search ran on a quicker network that we taught to copy the potential, which then refined the lowest. All structures are closed shells, so no path by way of radicals, or of the solid's own electrons and holes, was searched.", "structures_and_vibrations": "B3LYP-D4 in PySCF, in a C-PCM continuum of water with SMD's radii (but at least 2 Å for metals), then converged the lowest candidates, followed each saddle downhill to both its ends by relaxations in short steps, and gave the vibrations, by differences of its forces. Its basis is def2-SVP on H to F, and def2-TZVP on heavier atoms without the main groups' f functions, with diffuse functions on N, chalcogens and halogens. Every structure, vibration and energy here is from DFT or beyond. ", "energies": "Final energies are single points by PySCF, in the def2-TZVPD basis with density fitting, in SMD's continuum of water at 25 °C, with SMD18's radii for Br and I and at least 2 Å for each metal. Elements past Kr have def2's scalar-relativistic core potentials, and there is no other relativity, no spin–orbit coupling and no counterpoise correction. The second continuum is C-PCM, with 1.2 times the van der Waals radii (1.32 Å for H, and at least 2.4 Å for metals) and no surface tensions. The values in a vacuum are on the same structures. There most ions with two or more negative charges don't bind their last electrons, which only the basis holds in. CCSD(T) is a composite estimate of its basis limit in a vacuum, with ωB97M-V's solvation energy added: Hartree–Fock in quadruple zeta, MP2's correlation extrapolated from triple and quadruple zeta (both by PySCF), and Psi4's DLPNO-CCSD(T) less its local MP2 in triple zeta, with its normal cut-offs, but for a tight one on pairs and looser ones on triples. The bases are jun-cc-pV(n+d)Z for H, B to F and Al to Cl, cc-pwCVnZ for the d block, and aug-cc-pwCVnZ less its highest diffuse shell for the heavier p block, with core potentials from Cu on. The d block's outer cores and the heavier p block's d shells are correlated, and other cores are frozen. On 14 small reactions of ours, the local approximation was 0.014 eV (0.6% of their mean size) from canonical CCSD(T) on average, and at most 0.04 eV (3%), and bound every complex a little too weakly.", "charges_and_bond_orders": "Charges, Wiberg's bond orders (both in intrinsic atomic orbitals) and frontier levels are ωB97M-V's in SMD. Atoms are numbered by their lines in that point's own structure, and angles are in degrees.", "free_energies": "A free energy adds to each method's energy the zero-point and thermal terms of a rigid rotor and harmonic oscillator, with Grimme's free-rotor entropy for soft modes, at 1 mol/L. Each state is the lowest arrangement that was found for it, with no symmetry number or entropy of conformers, so values are for one bond. Changes of conformer and of hydrogen bonds, the moves of protons away from an intermediate's centre or within the reactants' and products' complexes, and a metal's uptake of water are all taken to be fast.", "barriers_and_rates": "The barrier is the largest rise in free energy along the path, from the separate reactants, their complex, or any intermediate that is reached before that rise's top. B3LYP-D4, with estimated thermal terms, judges which minima off the path are so reached. But where such a minimum seemed deep enough to raise the barrier, and its way in lay within about 30 kJ/mol of that top, ωB97M-V at 25 °C settles it for all methods. Every method's barrier is along the path that is lowest by ωB97M-V, which needn't be its own lowest. Rates are Eyring's, with no tunnelling or recrossing. The continuum is that of pure water at 25 °C at every temperature, which is a rough stand-in for a hot or concentrated bath, and its own entropy is counted in the energy. Bringing molecules together costs a gas's entropy here, so a barrier from the separate reactants probably grows too fast with temperature, by roughly 15 kJ/mol in 100 K, and these rates give no reliable activation energy."}, "known_errors": "These calculations missed their check against measurements, in every method. On 31 measured rates of molecules in water, ωB97M-V's barriers are 13 kJ/mol (17%) off on average, which is over a hundredfold in rate. It orders 49 of 53 clearly different pairs of molecules' rates rightly, but its differences are about as far off as the measured ones are large. Against 19 etch rates of Si, Ge and their compounds, each taken as one site's barrier, it's 27 kJ/mol (30%) off, and orders only 16 of 21 clear pairs rightly, so it doesn't predict selectivities. Its 22 activation energies are 30 kJ/mol (51%) too low on average. No molecule tested an oxidation, fluoride's attack on Si, or any bond of Si or Ge but Si–O, and nothing tested HfO₂, ZrO₂, a low-k film or any III–V compound but AlN. For Si–O bonds, ωB97M-V's barriers are 13 kJ/mol (19%) too high on average for four methylsiloxanes with H₃O⁺ and OH⁻, but 30 (30%) too low against six etch rates of silica. In our own tests, three new searches in place of the one, with an earlier and less thorough way of following them up, moved 102 barriers by 4 kJ/mol (6%) on average, 13 of them by over 10, and by at most 26. Converging and vibrating the structures again in a triple-zeta basis on every atom moved 21 smaller cases' barriers by 1.2 kJ/mol (1.4%) on average, and by at most 4. The forces leave out the grid's response. Adding it, on a finer grid, moved 34 structures' free energies by 0.3 kJ/mol on average (0.4% of a typical barrier), and by at most 3.", "separate_reactants": {"about": "The zero of every level is the cluster alone at 1 mol/L, and the etchant together with its waters at 1 mol/L, each in the continuum. That leaves out the coming together of HF and H₃O⁺ from a dilute bath, whose free energy is +21 kJ/mol by ωB97M-V at 1 mol/L, from three waters round each.", "cluster": {"centre": "Si3", "centre's_charge": 1.86, "centre's_neighbours": [{"atoms": "Si3–O6", "group": "O(Si), which leaves", "length_ang": 1.628, "bond_order": 0.73, "charge": -1.02, "hydrogen_bonds_accepted": 0}, {"atoms": "Si3–C2", "group": "CH₂(O)", "length_ang": 1.866, "bond_order": 0.75, "charge": -0.48, "angle_from_the_leaving_atom": 111}, {"atoms": "Si3–O4", "group": "OH", "length_ang": 1.646, "bond_order": 0.75, "charge": -0.91, "hydrogen_bonds_accepted": 0, "angle_from_the_leaving_atom": 104}, {"atoms": "Si3–O5", "group": "OH", "length_ang": 1.64, "bond_order": 0.77, "charge": -0.91, "hydrogen_bonds_accepted": 0, "angle_from_the_leaving_atom": 111}], "highest_filled_eV": -10.591, "lowest_empty_eV": 0.742}, "etchant_with_its_waters": {"molecules": "HF + H₃O⁺ + 3 H₂O", "highest_filled_eV": -12.274, "imaginary_modes_counted_as_real_per_cm": ["30i"]}}, "mechanism": "associative: the centre takes a new group, and the bond breaks afterwards", "lowest_path_found": [{"point": "the reactants' complex", "molecules": "Si₂CH₈O₄ + HF + H₃O⁺ + 3 H₂O", "free_energy_at_25_C_kJ_per_mol": {"ωB97M-V": 11.7, "PBE0-D3(BJ)": 7.8, "r²SCAN-D4": 8.8, "LC-ωPBE-D3(BJ)": 14.5, "ωB97M-V in C-PCM": 12.8}, "energy_without_thermal_terms_by_ωB97M-V_kJ_per_mol": -54.8, "centre": "Si3", "centre's_charge": 1.86, "centre's_neighbours": [{"atoms": "Si3–O6", "group": "O(Si), which leaves", "length_ang": 1.625, "bond_order": 0.74, "charge": -1.01, "hydrogen_bonds_accepted": 0}, {"atoms": "Si3–C2", "group": "CH₂(O)", "length_ang": 1.873, "bond_order": 0.74, "charge": -0.49, "angle_from_the_leaving_atom": 106}, {"atoms": "Si3–O4", "group": "OH", "length_ang": 1.647, "bond_order": 0.73, "charge": -0.89, "hydrogen_bonds_accepted": 1, "angle_from_the_leaving_atom": 112}, {"atoms": "Si3–O5", "group": "OH", "length_ang": 1.633, "bond_order": 0.78, "charge": -0.92, "hydrogen_bonds_accepted": 0, "angle_from_the_leaving_atom": 108}], "imaginary_modes_counted_as_real_per_cm": ["4i"]}, {"point": "saddle 1", "what": "Between the two ends of its descents, Si3–F8 forms and H21 moves from F8 to O9.", "unstable_mode_per_cm": "150i", "that_mode_mostly_changes": ["Si3–F8", "F8–H21"], "free_energy_at_25_C_kJ_per_mol": {"ωB97M-V": 47.3, "PBE0-D3(BJ)": 46.8, "r²SCAN-D4": 40.1, "LC-ωPBE-D3(BJ)": 49.7, "ωB97M-V in C-PCM": 53.3}, "energy_without_thermal_terms_by_ωB97M-V_kJ_per_mol": -26.2, "centre": "Si3", "centre's_charge": 1.8, "centre's_neighbours": [{"atoms": "Si3–O6", "group": "O(Si), which leaves", "length_ang": 1.672, "bond_order": 0.65, "charge": -1.02, "hydrogen_bonds_accepted": 0}, {"atoms": "Si3–C2", "group": "CH₂(O)", "length_ang": 1.888, "bond_order": 0.75, "charge": -0.47, "angle_from_the_leaving_atom": 98}, {"atoms": "Si3–O4", "group": "OH", "length_ang": 1.67, "bond_order": 0.69, "charge": -0.87, "hydrogen_bonds_accepted": 1, "angle_from_the_leaving_atom": 99}, {"atoms": "Si3–O5", "group": "OH", "length_ang": 1.65, "bond_order": 0.76, "charge": -0.9, "hydrogen_bonds_accepted": 0, "angle_from_the_leaving_atom": 99}, {"atoms": "Si3–F8", "group": "F", "length_ang": 2.207, "bond_order": 0.2, "charge": -0.62, "hydrogen_bonds_accepted": 1, "angle_from_the_leaving_atom": 179}], "other_changing_bonds": [{"atoms": "F8–H21", "length_ang": 1.269, "bond_order": 0.3}, {"atoms": "O9–H21", "length_ang": 1.103, "bond_order": 0.53}]}, {"point": "intermediate 1", "what": "an adduct", "molecules": "Si₂CH₉O₄F + H₃O⁺ + 3 H₂O", "free_energy_at_25_C_kJ_per_mol": {"ωB97M-V": 40.6, "PBE0-D3(BJ)": 41.9, "r²SCAN-D4": 35.3, "LC-ωPBE-D3(BJ)": 43.5, "ωB97M-V in C-PCM": 44.3}, "energy_without_thermal_terms_by_ωB97M-V_kJ_per_mol": -40.5, "centre": "Si3", "centre's_charge": 1.82, "centre's_neighbours": [{"atoms": "Si3–O6", "group": "O(Si), which leaves", "length_ang": 1.821, "bond_order": 0.47, "charge": -0.99, "hydrogen_bonds_accepted": 2}, {"atoms": "Si3–C2", "group": "CH₂(O)", "length_ang": 1.905, "bond_order": 0.7, "charge": -0.49, "angle_from_the_leaving_atom": 90}, {"atoms": "Si3–O4", "group": "OH", "length_ang": 1.671, "bond_order": 0.71, "charge": -0.9, "hydrogen_bonds_accepted": 0, "angle_from_the_leaving_atom": 89}, {"atoms": "Si3–O5", "group": "OH", "length_ang": 1.687, "bond_order": 0.69, "charge": -0.87, "hydrogen_bonds_accepted": 1, "angle_from_the_leaving_atom": 90}, {"atoms": "Si3–F8", "group": "F", "length_ang": 1.734, "bond_order": 0.48, "charge": -0.65, "hydrogen_bonds_accepted": 0, "angle_from_the_leaving_atom": 178}]}, {"point": "saddle 2", "what": "Between the two ends of its descents, H24 moves from O10 to O6.", "unstable_mode_per_cm": "577i", "that_mode_mostly_changes": ["O6–H24", "O10–H24"], "free_energy_at_25_C_kJ_per_mol": {"ωB97M-V": 37.2, "PBE0-D3(BJ)": 38.7, "r²SCAN-D4": 31.3, "LC-ωPBE-D3(BJ)": 42.2, "ωB97M-V in C-PCM": 44.2}, "energy_without_thermal_terms_by_ωB97M-V_kJ_per_mol": -46.8, "note": "By ωB97M-V, with the thermal terms, it lies under a neighbouring minimum, and so is no barrier from that side.", "centre": "Si3", "centre's_charge": 1.81, "centre's_neighbours": [{"atoms": "Si3–O6", "group": "O(Si), which leaves", "length_ang": 1.847, "bond_order": 0.43, "charge": -0.92, "hydrogen_bonds_accepted": 1}, {"atoms": "Si3–C2", "group": "CH₂(O)", "length_ang": 1.895, "bond_order": 0.73, "charge": -0.47, "angle_from_the_leaving_atom": 91}, {"atoms": "Si3–O4", "group": "OH", "length_ang": 1.667, "bond_order": 0.72, "charge": -0.89, "hydrogen_bonds_accepted": 0, "angle_from_the_leaving_atom": 87}, {"atoms": "Si3–O5", "group": "OH", "length_ang": 1.688, "bond_order": 0.68, "charge": -0.87, "hydrogen_bonds_accepted": 1, "angle_from_the_leaving_atom": 89}, {"atoms": "Si3–F8", "group": "F", "length_ang": 1.748, "bond_order": 0.47, "charge": -0.65, "hydrogen_bonds_accepted": 0, "angle_from_the_leaving_atom": 179}], "other_changing_bonds": [{"atoms": "O6–H24", "length_ang": 1.224, "bond_order": 0.4}, {"atoms": "O10–H24", "length_ang": 1.197, "bond_order": 0.43}]}, {"point": "intermediate 2", "what": "an adduct", "molecules": "Si₂CH₉O₄F + H₃O⁺ + 3 H₂O", "free_energy_at_25_C_kJ_per_mol": {"ωB97M-V": 24.0, "PBE0-D3(BJ)": 28.7, "r²SCAN-D4": 24.9, "LC-ωPBE-D3(BJ)": 29.9, "ωB97M-V in C-PCM": 21.0}, "energy_without_thermal_terms_by_ωB97M-V_kJ_per_mol": -57.1, "centre": "Si3", "centre's_charge": 1.82, "centre's_neighbours": [{"atoms": "Si3–O6", "group": "OH(Si), which leaves", "length_ang": 2.018, "bond_order": 0.31, "charge": -0.84, "hydrogen_bonds_accepted": 0}, {"atoms": "Si3–C2", "group": "CH₂(O)", "length_ang": 1.889, "bond_order": 0.75, "charge": -0.48, "angle_from_the_leaving_atom": 86}, {"atoms": "Si3–O4", "group": "OH", "length_ang": 1.658, "bond_order": 0.73, "charge": -0.89, "hydrogen_bonds_accepted": 0, "angle_from_the_leaving_atom": 82}, {"atoms": "Si3–O5", "group": "OH", "length_ang": 1.667, "bond_order": 0.71, "charge": -0.87, "hydrogen_bonds_accepted": 1, "angle_from_the_leaving_atom": 88}, {"atoms": "Si3–F8", "group": "F", "length_ang": 1.685, "bond_order": 0.53, "charge": -0.63, "hydrogen_bonds_accepted": 0, "angle_from_the_leaving_atom": 178}]}, {"point": "saddle 3", "what": "Between the two ends of its descents, Si3–O6 breaks.", "unstable_mode_per_cm": "39i", "that_mode_mostly_changes": ["Si3–O6"], "free_energy_at_25_C_kJ_per_mol": {"ωB97M-V": 22.9, "PBE0-D3(BJ)": 28.7, "r²SCAN-D4": 25.3, "LC-ωPBE-D3(BJ)": 32.1, "ωB97M-V in C-PCM": 19.5}, "energy_without_thermal_terms_by_ωB97M-V_kJ_per_mol": -48.3, "note": "By ωB97M-V, with the thermal terms, it lies under a neighbouring minimum, and so is no barrier from that side.", "centre": "Si3", "centre's_charge": 1.85, "centre's_neighbours": [{"atoms": "Si3–O6", "group": "OH(Si), which leaves", "length_ang": 2.423, "bond_order": 0.15, "charge": -0.89, "hydrogen_bonds_accepted": 0}, {"atoms": "Si3–C2", "group": "CH₂(O)", "length_ang": 1.883, "bond_order": 0.77, "charge": -0.47, "angle_from_the_leaving_atom": 80}, {"atoms": "Si3–O4", "group": "OH", "length_ang": 1.64, "bond_order": 0.76, "charge": -0.89, "hydrogen_bonds_accepted": 0, "angle_from_the_leaving_atom": 78}, {"atoms": "Si3–O5", "group": "OH", "length_ang": 1.651, "bond_order": 0.73, "charge": -0.87, "hydrogen_bonds_accepted": 1, "angle_from_the_leaving_atom": 81}, {"atoms": "Si3–F8", "group": "F", "length_ang": 1.642, "bond_order": 0.58, "charge": -0.6, "hydrogen_bonds_accepted": 0, "angle_from_the_leaving_atom": 179}]}, {"point": "the products' complex", "molecules": "SiCH₅O₃F + SiH₄O + H₃O⁺ + 3 H₂O", "free_energy_at_25_C_kJ_per_mol": {"ωB97M-V": 8.8, "PBE0-D3(BJ)": 5.7, "r²SCAN-D4": 5.2, "LC-ωPBE-D3(BJ)": 15.0, "ωB97M-V in C-PCM": 4.6}, "energy_without_thermal_terms_by_ωB97M-V_kJ_per_mol": -67.0, "centre": "Si3", "centre's_charge": 1.88, "centre's_neighbours": [{"atoms": "Si3–O6", "group": "OH(Si), which leaves", "length_ang": 3.808, "bond_order": 0, "charge": -0.88, "hydrogen_bonds_accepted": 1}, {"atoms": "Si3–C2", "group": "CH₂(O)", "length_ang": 1.872, "bond_order": 0.78, "charge": -0.5}, {"atoms": "Si3–O4", "group": "OH", "length_ang": 1.631, "bond_order": 0.78, "charge": -0.9, "hydrogen_bonds_accepted": 0}, {"atoms": "Si3–O5", "group": "OH", "length_ang": 1.632, "bond_order": 0.77, "charge": -0.9, "hydrogen_bonds_accepted": 1}, {"atoms": "Si3–F8", "group": "F", "length_ang": 1.616, "bond_order": 0.62, "charge": -0.58, "hydrogen_bonds_accepted": 0}]}], "barrier": {"at_25_C_kJ_per_mol": {"ωB97M-V": 47.3, "PBE0-D3(BJ)": 46.8, "r²SCAN-D4": 40.1, "LC-ωPBE-D3(BJ)": 49.7, "ωB97M-V in C-PCM": 53.3}, "range_over_the_methods_kJ_per_mol": 13.2, "that_range_as_percent_of_ωB97M-V's_barrier": 28, "by_ωB97M-V_it_runs": "from the separate reactants to saddle 1", "its_parts_by_ωB97M-V_kJ_per_mol": {"energy_in_a_vacuum": -43.1, "the_continuum": 17.0, "zero_point_energy": 15.0, "thermal_enthalpy": -3.9, "minus_T_times_entropy": 62.4}, "the_same_rise_by_the_structures'_B3LYP-D4_kJ_per_mol": 50.6}, "rates": [{"celsius": 25, "barrier_by_ωB97M-V_kJ_per_mol": 47.3, "log10_of_the_rate_per_second_with_1_mol_per_L_of_etchant_with_its_parts_together": {"ωB97M-V": 4.5, "PBE0-D3(BJ)": 4.6, "r²SCAN-D4": 5.8, "LC-ωPBE-D3(BJ)": 4.1, "ωB97M-V in C-PCM": 3.5}}, {"celsius": 80, "barrier_by_ωB97M-V_kJ_per_mol": 59.0, "log10_of_the_rate_per_second_with_1_mol_per_L_of_etchant_with_its_parts_together": {"ωB97M-V": 4.1, "PBE0-D3(BJ)": 4.2, "r²SCAN-D4": 5.2, "LC-ωPBE-D3(BJ)": 3.8, "ωB97M-V in C-PCM": 3.2}}], "net_reaction": {"about": "That bond's reaction with the neutral reagent, between separate molecules in the continuum with no explicit water, each at 1 mol/L but for water, which is pure. Against eight measured equilibria, ωB97M-V's net reactions are 28 kJ/mol (109%) too favourable for the four in which HF replaces a borate's OH, and 6 (47%) off on average for the rest. Against the NBS tables (Wagman et al., J. Phys. Chem. Ref. Data 11, Suppl. 2, 1982), ωB97M-V in SMD hydrates a lone HF 14 kJ/mol (43%) too weakly, and a water 4 kJ/mol (16%) too strongly, which by itself makes the side with HF too high.", "smiles": "F + OC[Si](O)(O)O[SiH3] >> OC[Si](O)(O)F + O[SiH3]", "free_energy_at_25_C_kJ_per_mol": {"ωB97M-V": -31.3, "PBE0-D3(BJ)": -29.9, "r²SCAN-D4": -34.0, "LC-ωPBE-D3(BJ)": -28.5, "CCSD(T)": -29.3, "ωB97M-V in C-PCM": -28.1}, "energy_without_thermal_terms_by_ωB97M-V_kJ_per_mol": -23.6}, "other_saddles_or_held_points": {"about": "These are the structures' own B3LYP-D4 energies, with no thermal terms, above the reactants' complex. None is on the paths above.", "list": [{"between": ["intermediate 1", "an adduct"], "is_a_saddle": true, "energy_kJ_per_mol": 35.6, "changing_bonds_ang": ["O–H 1.23", "O–H 1.18"]}, {"between": ["the reactants' complex", "an adduct"], "is_a_saddle": true, "energy_kJ_per_mol": 43.7, "changing_bonds_ang": ["O–H 1.07", "O–H 1.04", "Si–F 2.19", "F–H 1.44", "O–H 1.02", "O–H 1.43"]}, {"between": ["intermediate 2", "an adduct"], "is_a_saddle": true, "energy_kJ_per_mol": 44.3, "changing_bonds_ang": ["O–H 1.15", "O–H 1.27"]}, {"between": ["intermediate 2", "an adduct"], "is_a_saddle": true, "energy_kJ_per_mol": 49.6, "changing_bonds_ang": ["O–H 1.15", "O–H 1.38", "O–H 1.27", "O–H 1.09"]}, {"between": ["an adduct", "an adduct"], "is_a_saddle": true, "energy_kJ_per_mol": 50.7, "changing_bonds_ang": ["O–H 1.21", "O–H 1.20"]}, {"between": ["the reactants' complex", "intermediate 2"], "is_a_saddle": true, "energy_kJ_per_mol": 64.8, "changing_bonds_ang": ["O–H 1.07", "O–H 1.06", "Si–F 2.30", "F–H 1.36", "O–H 1.40"]}]}, "starts_in_the_search": 10090, "series": ["Si(OH)₂R–OSiH₃, in which what changes is the group R on the centre", "Si(CH₂OH)(OH)₂–OSiH₃ with each etchant"], "structures_ang": {"the separate cluster": ["O 1.748 0.799 -0.724", "C 0.901 -0.192 -1.325", "Si -0.795 -0.080 -0.555", "O -1.547 1.357 -0.837", "O -1.642 -1.340 -1.175", "O -0.704 -0.168 1.068", "Si 0.204 -0.033 2.435", "H 2.637 0.722 -1.101", "H 0.828 -0.044 -2.419", "H 1.306 -1.209 -1.166", "H -1.741 1.604 -1.755", "H -2.590 -1.424 -0.987", "H -0.616 -0.513 3.571", "H 1.427 -0.863 2.316", "H 0.584 1.383 2.655"], "the reactants' complex": ["O -1.125 -0.785 -1.720", "C 0.288 -1.093 -1.802", "Si 1.300 0.185 -0.881", "O 0.813 0.312 0.687", "O 1.203 1.678 -1.536", "O 2.844 -0.308 -1.000", "Si 4.460 -0.004 -0.900", "F -0.919 3.246 -0.847", "O -1.099 2.182 1.282", "O -0.131 -1.878 2.016", "O -3.429 0.700 1.421", "O -2.213 -1.415 0.499", "H -1.597 -1.266 -2.419", "H 0.599 -1.094 -2.860", "H 0.480 -2.104 -1.402", "H 0.584 -0.503 1.195", "H 0.429 2.256 -1.354", "H 4.816 1.129 -1.788", "H 5.178 -1.226 -1.331", "H 4.825 0.326 0.498", "H -1.049 2.808 0.096", "H -0.409 1.479 1.187", "H -4.149 1.012 0.848", "H -1.956 1.701 1.363", "H 0.293 -2.741 1.877", "H -0.258 -1.797 2.976", "H -2.708 -0.610 0.869", "H -3.827 0.590 2.302", "H -1.792 -1.149 -0.406", "H -1.451 -1.632 1.129"], "saddle 1": ["O 1.719 -1.594 -0.290", "C 1.664 -0.148 -0.449", "Si 0.255 0.404 -1.578", "O -1.183 0.831 -0.844", "O 0.607 1.148 -3.008", "O -0.198 -1.099 -2.156", "Si -1.548 -1.940 -2.561", "F 0.889 2.371 -0.803", "O 1.065 2.905 1.501", "O -0.117 1.229 3.010", "O 0.187 -2.336 1.522", "O -1.593 -0.522 1.467", "H 1.337 -1.998 -1.093", "H 1.544 0.271 0.560", "H 2.634 0.201 -0.836", "H -1.221 1.752 -0.540", "H 0.924 2.058 -2.908", "H -1.123 -3.189 -3.236", "H -2.407 -1.152 -3.480", "H -2.331 -2.284 -1.348", "H 0.970 2.654 0.432", "H -2.512 -0.781 1.638", "H 0.575 2.211 2.094", "H 0.653 3.772 1.660", "H -0.691 0.598 2.513", "H 0.533 0.677 3.472", "H -0.572 -1.631 1.527", "H 0.878 -2.043 0.765", "H -1.574 -0.067 0.585", "H 0.639 -2.298 2.384"], "intermediate 1": ["O 1.654 -0.758 1.230", "C 1.361 0.672 1.405", "Si -0.506 1.047 1.452", "O -1.395 0.698 2.823", "O -1.299 1.706 0.116", "O -0.862 -0.623 0.819", "Si -2.093 -1.635 1.293", "F -0.111 2.638 2.016", "O 1.828 0.047 -2.565", "O -2.285 0.777 -2.196", "O -0.472 -0.911 -1.764", "O 3.219 -1.197 -0.599", "H 2.371 -0.960 0.427", "H 1.846 0.978 2.341", "H 1.842 1.213 0.576", "H -1.464 1.426 3.457", "H -2.074 1.182 -1.312", "H -1.823 -2.239 2.618", "H -3.398 -0.934 1.311", "H -2.149 -2.720 0.281", "H -1.282 2.675 0.112", "H 1.873 1.017 -2.515", "H 2.033 -0.175 -3.489", "H 2.838 -0.724 -1.383", "H -3.178 0.406 -2.116", "H -1.233 -0.275 -2.085", "H -0.523 -0.828 -0.754", "H 0.411 -0.528 -2.075", "H 4.088 -0.797 -0.431", "H 0.783 -1.179 1.007"], "saddle 2": ["O -0.879 -2.274 0.697", "C -0.118 -1.672 -0.385", "Si 1.524 -0.914 0.182", "O 2.945 -1.224 -0.633", "O 1.525 0.156 1.488", "O 1.301 0.526 -0.954", "Si 2.412 1.148 -2.039", "F 1.777 -2.264 1.263", "O -3.055 0.441 -0.938", "O -0.716 1.832 -0.667", "O -0.736 1.514 1.991", "O -2.395 -0.399 1.475", "H -1.782 -1.210 1.264", "H 0.090 -2.443 -1.148", "H -0.785 -0.937 -0.848", "H 3.457 -1.976 -0.303", "H -0.747 2.088 2.772", "H 1.772 2.370 -2.584", "H 2.671 0.205 -3.148", "H 3.675 1.522 -1.366", "H -1.784 0.358 1.785", "H -3.120 -0.277 -1.590", "H -3.859 0.973 -1.054", "H 0.264 1.164 -0.827", "H -1.531 1.322 -0.915", "H -0.788 1.952 0.316", "H 0.161 1.088 1.935", "H 1.727 -0.287 2.326", "H -2.756 -0.101 0.581", "H -0.254 -2.680 1.324"], "intermediate 2": ["O 2.098 0.327 1.485", "C 0.713 -0.094 1.467", "Si -0.500 1.208 0.834", "O -1.725 1.748 1.811", "O -0.593 1.503 -0.803", "O -1.779 -0.330 0.567", "Si -3.279 -0.558 1.317", "F 0.527 2.518 1.093", "O 1.725 1.996 -2.148", "O 1.780 -1.968 -1.845", "O -0.927 -2.124 -1.127", "O 2.954 0.115 -0.933", "H 2.496 -0.739 -1.282", "H 0.681 -0.996 0.840", "H 0.410 -0.405 2.483", "H -1.575 2.595 2.256", "H 0.834 -2.022 -1.571", "H -3.104 -0.628 2.780", "H -4.213 0.516 0.928", "H -3.758 -1.860 0.798", "H -1.196 0.953 -1.324", "H 0.843 1.928 -1.703", "H 2.053 2.887 -1.947", "H 2.518 0.905 -1.435", "H 2.184 -2.797 -1.545", "H -1.080 -3.023 -0.789", "H -1.469 -1.048 -0.076", "H -1.446 -2.075 -1.947", "H 2.683 0.214 0.049", "H 2.145 1.255 1.769"], "saddle 3": ["O -0.907 -2.411 0.208", "C 0.051 -1.597 -0.510", "Si 1.433 -0.928 0.580", "O 2.965 -1.097 0.018", "O 1.124 0.434 1.461", "O 1.511 0.703 -1.210", "Si 2.807 0.923 -2.225", "F 1.397 -2.007 1.818", "O -3.024 0.903 -0.351", "O -0.771 1.896 -1.732", "O -1.000 0.284 3.200", "O -2.501 -0.872 1.502", "H -1.888 -1.549 1.037", "H 0.482 -2.177 -1.344", "H -0.530 -0.780 -0.953", "H 3.555 -1.697 0.500", "H -1.322 1.161 3.461", "H 2.436 1.963 -3.218", "H 3.133 -0.333 -2.938", "H 3.984 1.381 -1.453", "H -1.928 -0.388 2.219", "H -3.606 0.523 -1.031", "H -3.522 1.658 0.007", "H 0.642 1.166 -1.415", "H -1.542 1.560 -1.222", "H -0.743 2.849 -1.556", "H -0.189 0.444 2.661", "H 1.149 1.267 0.964", "H -2.742 -0.182 0.801", "H -0.454 -3.098 0.723"], "the products' complex": ["O 1.390 -0.654 1.353", "C 1.062 0.383 2.300", "Si -0.237 1.580 1.679", "O -0.501 2.836 2.686", "O 0.063 2.062 0.149", "O -0.644 -1.954 0.321", "Si -1.899 -2.478 1.284", "F -1.673 0.840 1.667", "O 1.490 -0.709 -3.072", "O -1.750 1.388 -1.825", "O -0.911 -0.997 -2.049", "O 2.163 0.782 -0.854", "H 3.019 1.228 -0.938", "H 0.691 -0.112 3.211", "H 1.974 0.934 2.591", "H 0.181 3.516 2.803", "H -1.193 1.751 -1.097", "H -1.626 -2.115 2.693", "H -3.155 -1.849 0.814", "H -2.020 -3.951 1.158", "H 0.859 1.672 -0.314", "H 1.495 -0.266 -3.936", "H 1.992 -1.531 -3.199", "H 2.016 0.289 -1.695", "H -2.666 1.442 -1.507", "H -1.288 -0.034 -1.957", "H -0.799 -1.385 -1.108", "H 0.005 -0.926 -2.468", "H 1.815 -0.242 0.565", "H 0.147 -1.499 0.745"]}, "run_times": ["search by a learned potential (OrbMol-v2) plus a model of solvation (30 atoms): 1,126 s on 32 vCPUs (AMD EPYC).", "convergence of saddles, with the descents to their ends, by B3LYP-D4 in C-PCM water, in PySCF, 9 runs (30 atoms): 196 to 842 s each on 8 vCPUs (AMD EPYC, Intel Xeon).", "relaxation of the lowest candidates by B3LYP-D4 in C-PCM water, in PySCF, 6 runs (30 atoms): 142 to 806 s each on 8 vCPUs (AMD EPYC, Intel Xeon).", "vibrations by B3LYP-D4 in C-PCM water, in PySCF, 8 runs (30 atoms): 498 to 734 s each on 32 vCPUs (AMD EPYC, Intel Xeon).", "def2-TZVPD single points in PySCF, in four functionals in SMD water, and in ωB97M-V also in C-PCM and a vacuum, 14 runs (30 atoms): 548 to 975 s each on 8 vCPUs (AMD EPYC, Intel Xeon).", "search by a learned potential (OrbMol-v2) plus a model of solvation, 4 runs (11 to 15 atoms): 79 to 392 s each on 16 vCPUs (AMD EPYC, Intel Xeon).", "relaxation of the lowest candidates by B3LYP-D4 in C-PCM water, in PySCF, 9 runs (2 to 15 atoms): 12 to 210 s each on 4 vCPUs (AMD EPYC, Intel Xeon).", "vibrations by B3LYP-D4 in C-PCM water, in PySCF (15 atoms): 255 s on 16 vCPUs (AMD EPYC).", "vibrations by B3LYP-D4 in C-PCM water, in PySCF, 4 runs (2 to 15 atoms): 7 to 311 s each on 4 vCPUs (AMD EPYC).", "search by a learned potential (OrbMol-v2) plus a model of solvation, 2 runs (2 to 6 atoms): 11 to 18 s each on 4 vCPUs (AMD EPYC).", "def2-TZVPD single points in PySCF, in four functionals in SMD water, and in ωB97M-V also in C-PCM and a vacuum, 5 runs (2 to 15 atoms): 11 to 170 s each on 4 vCPUs (AMD EPYC)."]}